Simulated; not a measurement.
{"material": "amorphous Ge₂₈Se₅₅Te₁₇", "family": "selector and phase-change alloys", "design": {"base": "Se", "second": "Te", "second_percent": 17, "third": "Ge", "third_percent": 28, "fourth": null, "fourth_percent": 0}, "nominal_atomic_percent": {"Ge": 28.0, "Se": 55.0, "Te": 17.0}, "method": "A learned potential (a NEP) cooled 6 melts of about 100 atoms (starting temperature 1200 K) at 0.7 K/ps, under 0.3 GPa, and another, PET-MAD, annealed them. r²SCAN+rVV10 then relaxed each glass's atoms and volume at 0 K. The melts were cooled under a load, which was chosen to bring six trial glasses near their measured densities. So fast a quench leaves more disorder than a real glass has, and the composition may really crystallise or unmix. VASP then calculated the cells in r²SCAN+rVV10 at one k-point, without spin. A learned potential proposes how the ions follow a strain or a field, and directions in which it slides are pinned. That can leave one cell's modulus a fifth too high. The moduli are Voigt's averages, an upper bound. Neighbours are counted within 0.4 Å of the sum of their covalent radii but not across four-membered rings, and their means are over the atoms. The mean bond length averages each kind of bond's median. The formation energy is from the elements' crystals and molecules, with no correction. The electrons' responses are plain r²SCAN's. The spectrum is of independent electrons on a finer mesh, with the empty bands raised by HSE06's shift. Tauc's line is fitted where α is 100,000 to 400,000 per cm. The index is at 1550 nm, from that spectrum alone. The index leaves out the defects' absorption, below the Tauc gap or under 0.25 eV in r²SCAN. A nearly gapless cell's index can be a fifth from the others'.", "check_against_measurements": {"summary": "Against measurements on chalcogenide films and glasses, this method's mean error, and its root-mean-square error in a change, were: density 3% low and 4% (32 cases, and 1 with no value); Young's modulus 14% low and 20% (32 cases); index 7% high and 11% (18 cases); dielectric constant κ 4% high and 24% (8 cases, and 2 with no value); Tauc gap 22% low and 29% (27 cases). Over amorphous materials of all sorts, they were 1% high and 2% for 50 bond lengths, and 1% high and 13% for 53 coordination numbers. Between like materials the Tauc gap did no better than predicting no change. There were too few cases to judge dielectric constant κ. No formation energy or thermal conductivity was compared.", "properties": {"density": {"bar": "met", "least_change_taken_as_resolved": "10%"}, "Young's modulus": {"bar": "missed, with an error in a change of 20%, against a bar of 13% and 44% for predicting no change", "least_change_taken_as_resolved": "22%"}, "refractive index": {"bar": "missed, with an error in a change of 11%, against a bar of 3.5% and 22% for predicting no change", "least_change_taken_as_resolved": "13%"}, "mean bond length": {"bar": "missed, with an error in a change of 2.7% among films, against a bar of 2% and 22% for predicting no change", "least_change_taken_as_resolved": "4%"}, "mean coordination number": {"bar": "missed, with an error in a change of 13% (15% among films), against a bar of 10% and 69% for predicting no change", "least_change_taken_as_resolved": "17%"}}, "failed": {"Tauc gap, between like materials": "an error in a change of 29%, against a bar of 9% and 24% for predicting no change"}}, "remarks": ["Tauc's line is fitted to the cells' mean r²SCAN spectrum of independent electrons, raised by that much, where α is 100,000 to 400,000 cm⁻¹."], "density_g_per_cm3": {"mean": 4.451, "standard_error": 0.045, "cells": 6}, "youngs_modulus_gpa": {"mean": 16.155, "standard_error": 1.162, "cells": 6}, "refractive_index": {"mean": 2.739, "standard_error": 0.044, "cells": 4}, "static_dielectric_constant": {"mean": 10.79, "standard_error": 0.399, "cells": 4}, "tauc_gap_ev": {"mean": 1.176, "standard_error": 0.022, "cells": 4}, "mean_coordination": {"mean": 2.563, "standard_error": 0.003, "cells": 6}, "mean_bond_length_angstrom": {"mean": 2.439, "standard_error": 0.001, "cells": 6}, "formation_energy_ev_per_atom": {"mean": -0.128, "standard_error": 0.002, "cells": 6}, "neighbours": {"Ge": {"Ge": {"number": 0.024, "median_distance_angstrom": 2.474}, "Se": {"number": 3.417, "median_distance_angstrom": 2.382}, "Te": {"number": 0.506, "median_distance_angstrom": 2.618}}, "Se": {"Ge": {"number": 1.739, "median_distance_angstrom": 2.382}, "Se": {"number": 0.097, "median_distance_angstrom": 2.375}, "Te": {"number": 0.176, "median_distance_angstrom": 2.568}}, "Te": {"Ge": {"number": 0.833, "median_distance_angstrom": 2.618}, "Se": {"number": 0.569, "median_distance_angstrom": 2.568}, "Te": {"number": 0.667, "median_distance_angstrom": 2.754}}}, "spectrum": {"note": "Near and below the gap it includes the defect states that so fast a quench leaves.", "photon_energy_ev": [0.2, 0.7, 1.2, 1.7, 2.2, 2.7, 3.2, 3.7, 4.2], "epsilon_2": [0.0, 0.004, 0.206, 1.624, 3.574, 5.433, 6.18, 6.583, 6.328]}, "notes_on_the_results": {"remarks": ["HSE06's highest filled and lowest empty levels at Γ, which may be a defect's, lie 1.33, 0.80, 1.14, 1.39 eV apart in the cells. It puts the six levels on each side of the gap 0.50 eV further apart, on average, than r²SCAN does.", "The cells' own indices are 2.855, 2.751, 2.669, 2.675, and those cells' mean density is 4.418 g/cm³."]}, "run_times": ["melt and quench on a learned NEP in LAMMPS, and an anneal on PET-MAD-S 1.6, 6 runs (100 atoms): 861 to 904 s each on 4 vCPUs (AMD EPYC).", "r²SCAN+rVV10 relaxation in VASP, 6 runs (100 atoms): 657 to 1,911 s each on 16 vCPUs (AMD EPYC).", "r²SCAN response to a field in VASP, 4 runs (100 atoms): 1,183 to 3,180 s each on 16 vCPUs (AMD EPYC, Intel Xeon).", "r²SCAN+rVV10 force constants in VASP, 4 runs (100 atoms): 715 to 1,008 s each on 16 vCPUs (AMD EPYC, Intel Xeon).", "r²SCAN+rVV10 elastic constants in VASP, 6 runs (100 atoms): 695 to 1,148 s each on 16 vCPUs (AMD EPYC, Intel Xeon).", "HSE06 levels in VASP, 4 runs (100 atoms): 151 to 317 s each on 16 vCPUs (AMD EPYC, Intel Xeon).", "r²SCAN optical spectrum in VASP, 4 runs (100 atoms): 425 to 828 s each on 16 vCPUs (AMD EPYC, Intel Xeon)."]}